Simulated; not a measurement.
{"formula": "Zn3BeS4", "space_group": "R3m", "property": "orbital make-up of the electronic states", "method": {"name": "r²SCAN, with Löwdin's projections of the states", "program": "our DFT code", "known_error": "In our tests on 61 crystals, our DFT code and VASP agreed within 0.05 eV on a centre and 1 point on a share nine times in ten, but another choice of orbitals often changes a share by 10 to 60% of itself, and typically moves a centre by 0.1 eV, or by 0.3 for an early metal's d and 0.7 for a metal's p."}, "notes": ["Our DFT code projects the states on free atoms' orbitals, made orthogonal by Löwdin's method, and our own script averages over energy, so counts and shares are approximate.", "A shell's centre is the mean energy of the middle 80% of its filled states, over all its element's atoms, and its marks are the means around their 10% and 90% points. Its count includes its share of the bonds, so a formally empty shell has one too.", "In our tests against measurement (in arXiv:1505.05245 and arXiv:2007.11150), r²SCAN put the d states of Zn and Cd 1.6 to 3.2 eV too high.", "Energies are from the valence-band top, and states are counted down to −17 eV. A shell may have gaps between its marks, so its centre is a mean and needn't be a level. Weight in a distant band can pull a mark far out, and the centre too.", "The shares of the highest filled and the lowest empty state are means over any states that are degenerate with them. Those within 0.3 eV can differ, since a flatter band nearby can outweigh that state.", "The remaining notes are on the crystal's structure and ground state.", "The gap in r²SCAN is typically 20 to 30% too narrow, by our tests."], "caution": "Some of these results are doubtful; see the notes after them.", "structure": {"cell": {"a": 3.722, "c": 36.596}, "sites": [["Zn", "3a", 0, 0, 0], ["Zn", "3a", 0, 0, 0.247], ["Zn", "3a", 0, 0, 0.494], ["Be", "3a", 0, 0, 0.7466], ["S", "3a", 0, 0, 0.1837], ["S", "3a", 0, 0, 0.4303], ["S", "3a", 0, 0, 0.6895], ["S", "3a", 0, 0, 0.9367]], "relaxed_in": "r²SCAN", "starting_structure": "a calculated one from the Materials Project"}, "values": {"filled_shells": {"Zn 3d": {"electrons_per_atom": 10.0, "centre_eV": -6.23, "lower_mark_eV": -6.6, "upper_mark_eV": -5.2}, "S 3p": {"electrons_per_atom": 5.1, "centre_eV": -2.77, "lower_mark_eV": -5.8, "upper_mark_eV": -0.9}}, "shares_within_0.3_eV_of_the_valence_band_top_percent": {"S 3p": 88, "Zn 3d": 9, "the rest": 3}, "shares_within_0.3_eV_of_the_conduction_band_bottom_percent": {"S 3p": 6, "the rest": 94}, "shares_of_the_highest_filled_state_percent": {"S 3p": 89, "Zn 3d": 9, "the rest": 1}, "shares_of_the_lowest_empty_state_percent": {"S 3p": 2, "the rest": 98}}, "ground_state": {"method": "r²SCAN", "program": "our DFT code", "energy_above_hull_meV_per_atom": 37, "magnetic_order": "none"}, "notes_on_the_results": {"notes": ["The rest of the states lies in shells that aren't named, such as most elements' outer s, or in no orbital, as between the atoms. At the conduction-band bottom it is so large that the named shells are a poor description. Most metals' empty p shells aren't projected on, so their neighbours' counts and shares take in part of that weight."]}, "run_times": {"this_property": ["Our DFT code, r²SCAN single point with density of states (8 atoms, 8×8×8 k-mesh, 17×17×17 k-mesh for the density of states): 23 s on 16 vCPUs (AMD EPYC)."]}}